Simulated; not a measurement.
{"formula": "Na2FeGeF6", "space_group": "P1", "property": "magnetic ground state among collinear orders", "method": {"name": "r²SCAN+U (U = 2.5 eV on Fe)", "program": "dft", "known_error": "On oxides and halides with a U in our tests, it told rightly whether a magnet has a net moment or is an antiferromagnet in 158 of 184, missed measured ordered moments by 0.3 μB on average, and gave an order to 10 of 11 that really have none. Its competing phases and elements may have used any of our builds. Put on one zero, their energies agreed within 0.13 meV per atom in nine of ten, but about one magnetic run in fifty ended in another state."}, "notes": ["The moments are spins alone, and a site's is that within a sphere whose radius is about 0.4 of its atom's shortest bond.", "A label such as F5 counts that element's sites, in the structure's order.", "In our tests on five chlorides and bromides, the gap in r²SCAN with a U was up to 1.5 eV too narrow. We have tested no fluoride, whose gap may be several eV too narrow.", "With a U, an order of the d orbitals can distort a crystal far more than it really does."], "caution": "Some of these results are doubtful; see the notes after them.", "values": {"magnetic_order": "antiferromagnetic", "kind_of_order_is_decided_in_this_method": true, "net_moment_μB_per_formula_unit": 0.0, "site_moments_μB": {"Fe": [3.46, -3.46], "F5": [0.03, -0.03], "F4": [0.04, -0.04]}, "list_of_orders": [{"order": "the ground state's order (spins opposed in none of the Fe–Fe pairs at 5.63 Å, all at 5.67 Å and none at 5.78 Å)", "energy_meV_per_magnetic_atom": -0.7}, {"order": "spins opposed in all of the Fe–Fe pairs at 5.63 Å, all at 5.67 Å and all at 5.78 Å", "energy_meV_per_magnetic_atom": -0.7}, {"order": "spins opposed in all of the Fe–Fe pairs at 5.63 Å, none at 5.67 Å and none at 5.78 Å", "energy_meV_per_magnetic_atom": -0.7}, {"order": "spins opposed in none of the Fe–Fe pairs at 5.63 Å, none at 5.67 Å and all at 5.78 Å", "energy_meV_per_magnetic_atom": -0.5}, {"order": "parallel spins", "energy_meV_per_magnetic_atom": 0}]}, "structure": {"cell": {"a": 5.631, "b": 5.669, "c": 5.778, "alpha": 62.25, "beta": 61.38, "gamma": 60.63}, "sites": [["Na", "1a", 0, 0, 0], ["Na", "1a", 0.487, 0.5, 0.5069], ["Fe", "1a", 0.7041, 0.7114, 0.8671], ["Ge", "1a", 0.2052, 0.2119, 0.3556], ["F", "1a", 0.0664, 0.8553, 0.6396], ["F", "1a", 0.3336, 0.6058, 0.1452], ["F", "1a", 0.4299, 0.0784, 0.6726], ["F", "1a", 0.6112, 0.8914, 0.1451], ["F", "1a", 0.8287, 0.4404, 0.6625], ["F", "1a", 0.9169, 0.3359, 0.1578]], "relaxed_in": "r²SCAN+U (U = 2.5 eV on Fe)", "starting_structure": "a calculated one from the Alexandria database"}, "ground_state": {"method": "r²SCAN+U", "program": "dft", "energy_above_hull_meV_per_atom": 150}, "notes_on_the_results": {"notes": ["By their coarse meshes of k-points, the list's energies can be several meV off.", "The lowest orders that were compared lie within 1 meV per magnetic atom of each other, so in this method the crystal would order only below about 10 K, if at all, unless other pairs of spins couple more strongly.", "The crystal's relaxation began in space group R3 with 10 atoms in the primitive cell, and didn't keep that symmetry.", "Spins are parallel out to 5.63 Å, and opposed in all of the Fe–Fe pairs at 5.67 Å and in all at 5.70 Å. The spins form alternating (010) layers, 4.7 Å apart.", "This is the lowest state found from nine collinear starts. The list's distances and energies, per Fe, are from rougher runs with fewer k-points, on the structure relaxed from parallel spins. With the full k-points, and relaxed only where that promised a gain, this state lies 0.7 meV per Fe below parallel spins. Relaxing this order promised next to no gain, so its structure is the one to which the parallel start relaxed. The list leaves out further states, from −0.1 up.", "The electrons with a U may settle in several states, and this is the lowest that a search found in this cell. The orbitals with a U have less symmetry than the starting structure, and the atoms were free to follow. A run that starts from free atoms' orbitals, with high parallel spins, ends instead in a metal. That lies 83 meV per atom above the lowest state that a search of the orbitals finds, with both on a starting guess that a learned potential had relaxed and DFT hadn't."]}}